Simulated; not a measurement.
{"formula": "ZnP4O11", "space_group": "P-1", "property": "effective masses", "method": {"name": "r²SCAN without spin–orbit coupling or phonons, as the bare bands' conductivity masses, averaged over each edge's carriers at 300 K", "program": "The DFT code and BoltzTraP2 26.3.1", "known_error": "We have no test on bands as narrow as its holes', whose masses depend strongly on the functional, and whose real carriers often hop as small polarons, while in our tests the electrons' masses of 12 semiconductors were 8% off HSE06's."}, "notes": ["A carrier's mass is the harmonic mean over directions.", "The distance to the next band is the least at one k-point, among the states within 0.1 eV of the edge.", "Values are capped at 50 mₑ. A heavier mass is only rough, and the interpolation's noise can make it far too light.", "Coordinates of k are in the reciprocal axes of the conventional cell.", "The remaining notes are on the crystal's structure and ground state.", "The gap in r²SCAN is typically 20 to 30% too narrow, by our tests."], "values": {"electron_mass_mₑ": 0.53, "electron_masses_by_direction_mₑ": {"at 15° from [011]": 0.54, "across that direction": 0.53}, "electron_density_of_states_mass_mₑ": 0.53, "effective_density_of_conduction_states_at_300_K_per_cm3": 9.6e+18, "conduction_bottom_at": "Γ", "distance_to_the_next_conduction_band_eV": 1.42, "hole_mass_mₑ": 5.0, "hole_masses_by_direction_mₑ": {"at 15° from the normal to the ab plane": 2.7, "at 11° from [1−10]": 4.6, "at 10° from [110]": "over 50"}, "hole_density_of_states_mass_mₑ": 7.1, "effective_density_of_valence_states_at_300_K_per_cm3": 4.7e+20, "valence_top_at": "zone-boundary point k = (0.5, 0.5, −0.5)", "distance_to_the_next_valence_band_eV": 0.0}, "structure": {"cell": {"a": 9.141, "b": 9.206, "c": 10.617, "alpha": 109.11, "beta": 108.18, "gamma": 90.89}, "sites": [["Zn", "2i", 0.2275, 0.2717, 0.0026], ["Zn", "2i", 0.2551, 0.7827, 0.5209], ["P", "2i", 0.091, 0.4504, 0.2538], ["P", "2i", 0.0957, 0.2282, 0.4102], ["P", "2i", 0.0945, 0.9025, 0.2581], ["P", "2i", 0.2387, 0.5752, 0.8864], ["P", "2i", 0.2626, 0.915, 0.0561], ["P", "2i", 0.4136, 0.1104, 0.7871], ["P", "2i", 0.4332, 0.2482, 0.5728], ["P", "2i", 0.4436, 0.5887, 0.7251], ["O", "2i", 0.032, 0.7577, 0.5341], ["O", "2i", 0.0579, 0.1942, 0.8096], ["O", "2i", 0.0779, 0.0841, 0.2746], ["O", "2i", 0.0801, 0.3387, 0.1131], ["O", "2i", 0.0873, 0.5252, 0.7523], ["O", "2i", 0.1397, 0.3671, 0.371], ["O", "2i", 0.1842, 0.8582, 0.1446], ["O", "2i", 0.1901, 0.6011, 0.322], ["O", "2i", 0.1937, 0.033, 1.0011], ["O", "2i", 0.2028, 0.9101, 0.3968], ["O", "2i", 0.2424, 0.5133, 0.9975], ["O", "2i", 0.25, 0.2272, 0.531], ["O", "2i", 0.2614, 0.7594, 0.9334], ["O", "2i", 0.2904, 0.9825, 0.6898], ["O", "2i", 0.3176, 0.643, 0.6324], ["O", "2i", 0.3703, 0.5262, 0.8222], ["O", "2i", 0.3899, 0.2361, 0.9053], ["O", "2i", 0.4059, 0.3147, 0.1881], ["O", "2i", 0.437, 0.9678, 0.1491], ["O", "2i", 0.4816, 0.4268, 0.6314], ["O", "2i", 0.4866, 0.1936, 0.7021], ["O", "2i", 0.4963, 0.1735, 0.4602]], "relaxed_in": "r²SCAN", "starting_structure": "a calculated one from the Materials Project"}, "ground_state": {"method": "r²SCAN", "program": "dft", "energy_above_hull_meV_per_atom": 0, "magnetic_order": "none"}, "notes_on_the_results": {"notes": ["The valence band comes within 0.02 eV of its top at Γ too.", "Holes, whose edge lies at the zone-boundary point k = (0.5, 0.5, −0.5): 2.67 mₑ at 15° from the normal to the ab plane, 4.59 at 11° from [1−10] and 340 at 10° from [110], with a harmonic mean of 5.04. Their band comes within 0.02 eV of that edge at Γ, where the gap counts as direct. Their density-of-states mass, with all bands and valleys, is 7.08 mₑ. At the edge's own wavevector, the next band lies 0.17 eV lower. Among the states within 0.1 eV of the edge, that vertical distance falls to zero."]}, "run_times": {"this_property": ["r²SCAN single point with band energies, 6 runs (64 atoms, 18 k-points): from 13 s (bands at 1 k-point) to 1.9 min (bands at 320 k-points) on 16 vCPUs (AMD EPYC), summing to 8.0 min.", "BoltzTraP2, band interpolation and Boltzmann transport (64 atoms, 5 bands, 578 irreducible k-points): 6 s on 4 vCPUs (AMD EPYC).", "Together these used 2.1 vCPU-hours."]}}